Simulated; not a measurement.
{"formula": "Sc3Au4Si4", "space_group": "Immm", "property": "electric field gradients and quadrupole couplings", "method": {"name": "r²SCAN", "program": "dft", "known_error": "These runs use's own PAW data, which differ from the ground state's."}, "notes": ["The gradients are for atoms at rest. Vzz is the tensor's principal value of largest size. A coupling is the size of eQVzz/h, for the isotope's tabulated quadrupole moment Q (Stone, IAEA, INDC(NDS)-0833, 2021). A site's number counts its element's sites in the structure's order.", "Spin–orbit coupling is left out, which can move the gradients at and beside Au. In our tests it moved some heavy elements' by next to nothing, and Bi's in Bi₂Se₃ by over half."], "caution": "Some of these results are doubtful; see the notes after them.", "structure": {"cell": {"a": 4.103, "b": 6.835, "c": 13.687}, "sites": [["Sc", "2a", 0, 0, 0], ["Sc", "4j", 0.5, 0, 0.3781], ["Au", "8l", 0, 0.2959, 0.3341], ["Si", "4h", 0, 0.1747, 0.5], ["Si", "4i", 0, 0, 0.2168]], "relaxed_in": "r²SCAN", "starting_structure": "a calculated one from the Alexandria database"}, "values": {"sites": {"Sc1": {"Vzz_1e21_V_per_m2": -1.28, "asymmetry": 0.91, "isotope": "45Sc", "quadrupole_coupling_size_MHz": 6.82, "highest_NQR_line_MHz": 1.33}, "Sc2": {"Vzz_1e21_V_per_m2": 0.91, "asymmetry": 0.75, "isotope": "45Sc", "quadrupole_coupling_size_MHz": 4.82, "highest_NQR_line_MHz": 0.97}, "Au": {"Vzz_1e21_V_per_m2": -9.88, "asymmetry": 0.31, "Vzz_axis": "at 34° to its shortest bond (to Si)", "isotope": "197Au", "quadrupole_coupling_size_MHz": 131, "highest_NQR_line_MHz": 66.4}, "Si1": {"Vzz_1e21_V_per_m2": 1.43, "asymmetry": 0.46}, "Si2": {"Vzz_1e21_V_per_m2": 2.52, "asymmetry": 0.68}}}, "ground_state": {"method": "r²SCAN", "program": "dft", "energy_above_hull_meV_per_atom": 51, "magnetic_order": "none"}, "notes_on_the_results": {"notes": ["By Löwdin's projections in the DFT code, Au's d orbitals hold 9.56 electrons, and dxy + dx²−y² − (dxz + dyz)/2 − dz² is +0.03, with z along the axis of Vzz. These counts move charge from anions to cations, so they compare only between sites with like neighbours, and to about 0.03 electron. A positive imbalance makes Vzz more positive, but uneven p orbitals, which aren't counted, often outweigh it.", "The gradient at Au is less sure than the known error says. Those of linear gold(I) were 11 to 38% too small, and those of square-planar gold(III) up to 1.9 mm/s off, most of all where the measured one is near zero.", "At Sc1, Sc2, Si1 and Si2, a coarser mesh of k-points may change the gradient by up to a quarter, or by 0.04 × 10²¹ V/m² where it is small.", "Where the asymmetry is near 1, Vzz's sign and axis say little."]}, "run_times": {"this_property": ["r²SCAN single point with electric field gradients (11 atoms, 1,024 k-points): 94 s on 4 vCPUs (Intel Xeon).", "r²SCAN single point with electric field gradients on a coarser k-mesh as a check (11 atoms, 480 k-points): 53 s on 4 vCPUs (Intel Xeon).", "r²SCAN single point (11 atoms, 480 k-points): 32 s on 4 vCPUs (AMD EPYC).", "Together these used 12 vCPU-minutes."]}}